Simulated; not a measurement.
{"series": "the band offsets of orthorhombic Hf₀.₅Zr₀.₅O₂(100) on amorphous SiO₂ and of stacks of the same bonding, by the share of Zr among Hf and Zr", "what_changes": "the share of Zr among Hf and Zr", "about": "These values are gathered from the members' own records, and the series may have further members that aren't given here. A pair of members is compared in the methods that have both. The methods disagree on it if two put it in opposite orders, each by more than any stated margin, and it's otherwise too close to tell if one is within that margin. Signs are counted likewise. A percentage is null where the mean size is within the margin. Agreement between methods doesn't show that they're right.", "quantities": [{"quantity": "the barrier for holes at interface 1, in eV", "methods_and_checks": ["Plane-wave PAW DFT, with waves that fade out about a cutoff of 510 eV and end at 561, the one k-point (¼, ¼, ¼) and 0.01 eV of Gaussian smearing. The meta-GGA r²SCAN and the screened hybrid HSE06 each relaxed all the atoms, at a fixed lattice. A layer's band edges are calculated apart, in the same functional on a k-mesh, and lined up by the potential at its inner atoms. They are the bulk material's, and lack a thin layer's confinement, though a monolayer's are those of the lone sheet. A crystal's have r²SCAN's shift from spin–orbit coupling, which nothing else has, and a glass's lie in the tails of its bands. Against 36 measured valence offsets at insulators, HSE06 was 0.73 eV off on average (36% of their size), mostly too low. That missed our marks, but beat predicting no change between like cases. Against 21 measured barriers for electrons, counted from either edge of the channel, HSE06 was 0.62 eV off on average (19% of their size). That missed our marks, but beat predicting no change between like cases. Laboratories differ by over 1 eV on several of these pairs, and many samples have an interlayer that these stacks lack."], "members": [{"member": "0% (from orthorhombic HfO₂ into amorphous SiO₂)", "note": "This stack's HSE06 barrier for holes from orthorhombic HfO₂ into amorphous SiO₂, as a mean over its interfaces, is 0.52 eV (52%) under the median of 2 laboratories' measurements.", "HSE06": 0.56, "HISS": 0.6, "TASK": 0.56, "r²SCAN": 0.49}, {"member": "50% (from orthorhombic Hf₀.₅Zr₀.₅O₂ into amorphous SiO₂)", "HSE06": 0.56, "HISS": 0.61, "TASK": 0.56, "r²SCAN": 0.47}], "agreement": {"margin": 0.05, "HISS against HSE06": {"on_each_member's_sign": {"agree": 2, "disagree": 0}, "on_each_pair's_order": {"agree": 0, "disagree": 0, "too_close_to_tell": 1}, "mean_difference": 0.045, "mean_absolute_difference_as_percent_of_the_mean_size": 8.0, "mean_absolute_difference_in_changes_between_members_as_percent_of_their_mean_size": null}, "TASK against HSE06": {"on_each_member's_sign": {"agree": 2, "disagree": 0}, "on_each_pair's_order": {"agree": 0, "disagree": 0, "too_close_to_tell": 1}, "mean_difference": 0.0, "mean_absolute_difference_as_percent_of_the_mean_size": 0.0, "mean_absolute_difference_in_changes_between_members_as_percent_of_their_mean_size": null}, "r²SCAN against HSE06": {"on_each_member's_sign": {"agree": 2, "disagree": 0}, "on_each_pair's_order": {"agree": 0, "disagree": 0, "too_close_to_tell": 1}, "mean_difference": -0.08, "mean_absolute_difference_as_percent_of_the_mean_size": 14.3, "mean_absolute_difference_in_changes_between_members_as_percent_of_their_mean_size": null}}}, {"quantity": "the barrier for electrons at interface 1, in eV", "methods_and_checks": ["Plane-wave PAW DFT, with waves that fade out about a cutoff of 510 eV and end at 561, the one k-point (¼, ¼, ¼) and 0.01 eV of Gaussian smearing. The meta-GGA r²SCAN and the screened hybrid HSE06 each relaxed all the atoms, at a fixed lattice. A layer's band edges are calculated apart, in the same functional on a k-mesh, and lined up by the potential at its inner atoms. They are the bulk material's, and lack a thin layer's confinement, though a monolayer's are those of the lone sheet. A crystal's have r²SCAN's shift from spin–orbit coupling, which nothing else has, and a glass's lie in the tails of its bands. Against 36 measured valence offsets at insulators, HSE06 was 0.73 eV off on average (36% of their size), mostly too low. That missed our marks, but beat predicting no change between like cases. Against 21 measured barriers for electrons, counted from either edge of the channel, HSE06 was 0.62 eV off on average (19% of their size). That missed our marks, but beat predicting no change between like cases. Laboratories differ by over 1 eV on several of these pairs, and many samples have an interlayer that these stacks lack."], "members": [{"member": "0% (from orthorhombic HfO₂ into amorphous SiO₂)", "HSE06": 0.88, "HISS": 1.03, "TASK": 2.14, "r²SCAN": 0.99}, {"member": "50% (from orthorhombic Hf₀.₅Zr₀.₅O₂ into amorphous SiO₂)", "HSE06": 1.34, "HISS": 1.49, "TASK": 2.74, "r²SCAN": 1.44}], "agreement": {"margin": 0.05, "HISS against HSE06": {"on_each_member's_sign": {"agree": 2, "disagree": 0}, "on_each_pair's_order": {"agree": 1, "disagree": 0}, "mean_difference": 0.15, "mean_absolute_difference_as_percent_of_the_mean_size": 13.5, "mean_absolute_difference_in_changes_between_members_as_percent_of_their_mean_size": 0.0}, "TASK against HSE06": {"on_each_member's_sign": {"agree": 2, "disagree": 0}, "on_each_pair's_order": {"agree": 1, "disagree": 0}, "mean_difference": 1.33, "mean_absolute_difference_as_percent_of_the_mean_size": 119.8, "mean_absolute_difference_in_changes_between_members_as_percent_of_their_mean_size": 30.4}, "r²SCAN against HSE06": {"on_each_member's_sign": {"agree": 2, "disagree": 0}, "on_each_pair's_order": {"agree": 1, "disagree": 0}, "mean_difference": 0.105, "mean_absolute_difference_as_percent_of_the_mean_size": 9.5, "mean_absolute_difference_in_changes_between_members_as_percent_of_their_mean_size": 2.2}}}, {"quantity": "the barrier for holes at interface 2, in eV", "methods_and_checks": ["Plane-wave PAW DFT, with waves that fade out about a cutoff of 510 eV and end at 561, the one k-point (¼, ¼, ¼) and 0.01 eV of Gaussian smearing. The meta-GGA r²SCAN and the screened hybrid HSE06 each relaxed all the atoms, at a fixed lattice. A layer's band edges are calculated apart, in the same functional on a k-mesh, and lined up by the potential at its inner atoms. They are the bulk material's, and lack a thin layer's confinement, though a monolayer's are those of the lone sheet. A crystal's have r²SCAN's shift from spin–orbit coupling, which nothing else has, and a glass's lie in the tails of its bands. Against 36 measured valence offsets at insulators, HSE06 was 0.73 eV off on average (36% of their size), mostly too low. That missed our marks, but beat predicting no change between like cases. Against 21 measured barriers for electrons, counted from either edge of the channel, HSE06 was 0.62 eV off on average (19% of their size). That missed our marks, but beat predicting no change between like cases. Laboratories differ by over 1 eV on several of these pairs, and many samples have an interlayer that these stacks lack."], "members": [{"member": "0% (from orthorhombic HfO₂ into amorphous SiO₂)", "note": "This stack's HSE06 barrier for holes from orthorhombic HfO₂ into amorphous SiO₂, as a mean over its interfaces, is 0.52 eV (52%) under the median of 2 laboratories' measurements.", "HSE06": 0.42, "HISS": 0.45, "TASK": 0.4, "r²SCAN": 0.35}, {"member": "50% (from orthorhombic Hf₀.₅Zr₀.₅O₂ into amorphous SiO₂)", "HSE06": 0.45, "HISS": 0.48, "TASK": 0.44, "r²SCAN": 0.35}], "agreement": {"margin": 0.05, "HISS against HSE06": {"on_each_member's_sign": {"agree": 2, "disagree": 0}, "on_each_pair's_order": {"agree": 0, "disagree": 0, "too_close_to_tell": 1}, "mean_difference": 0.03, "mean_absolute_difference_as_percent_of_the_mean_size": 6.9, "mean_absolute_difference_in_changes_between_members_as_percent_of_their_mean_size": null}, "TASK against HSE06": {"on_each_member's_sign": {"agree": 2, "disagree": 0}, "on_each_pair's_order": {"agree": 0, "disagree": 0, "too_close_to_tell": 1}, "mean_difference": -0.015, "mean_absolute_difference_as_percent_of_the_mean_size": 3.4, "mean_absolute_difference_in_changes_between_members_as_percent_of_their_mean_size": null}, "r²SCAN against HSE06": {"on_each_member's_sign": {"agree": 2, "disagree": 0}, "on_each_pair's_order": {"agree": 0, "disagree": 0, "too_close_to_tell": 1}, "mean_difference": -0.085, "mean_absolute_difference_as_percent_of_the_mean_size": 19.5, "mean_absolute_difference_in_changes_between_members_as_percent_of_their_mean_size": null}}}, {"quantity": "the barrier for electrons at interface 2, in eV", "methods_and_checks": ["Plane-wave PAW DFT, with waves that fade out about a cutoff of 510 eV and end at 561, the one k-point (¼, ¼, ¼) and 0.01 eV of Gaussian smearing. The meta-GGA r²SCAN and the screened hybrid HSE06 each relaxed all the atoms, at a fixed lattice. A layer's band edges are calculated apart, in the same functional on a k-mesh, and lined up by the potential at its inner atoms. They are the bulk material's, and lack a thin layer's confinement, though a monolayer's are those of the lone sheet. A crystal's have r²SCAN's shift from spin–orbit coupling, which nothing else has, and a glass's lie in the tails of its bands. Against 36 measured valence offsets at insulators, HSE06 was 0.73 eV off on average (36% of their size), mostly too low. That missed our marks, but beat predicting no change between like cases. Against 21 measured barriers for electrons, counted from either edge of the channel, HSE06 was 0.62 eV off on average (19% of their size). That missed our marks, but beat predicting no change between like cases. Laboratories differ by over 1 eV on several of these pairs, and many samples have an interlayer that these stacks lack."], "members": [{"member": "0% (from orthorhombic HfO₂ into amorphous SiO₂)", "HSE06": 1.02, "HISS": 1.18, "TASK": 2.29, "r²SCAN": 1.13}, {"member": "50% (from orthorhombic Hf₀.₅Zr₀.₅O₂ into amorphous SiO₂)", "HSE06": 1.45, "HISS": 1.62, "TASK": 2.86, "r²SCAN": 1.56}], "agreement": {"margin": 0.05, "HISS against HSE06": {"on_each_member's_sign": {"agree": 2, "disagree": 0}, "on_each_pair's_order": {"agree": 1, "disagree": 0}, "mean_difference": 0.165, "mean_absolute_difference_as_percent_of_the_mean_size": 13.4, "mean_absolute_difference_in_changes_between_members_as_percent_of_their_mean_size": 2.3}, "TASK against HSE06": {"on_each_member's_sign": {"agree": 2, "disagree": 0}, "on_each_pair's_order": {"agree": 1, "disagree": 0}, "mean_difference": 1.34, "mean_absolute_difference_as_percent_of_the_mean_size": 108.5, "mean_absolute_difference_in_changes_between_members_as_percent_of_their_mean_size": 32.6}, "r²SCAN against HSE06": {"on_each_member's_sign": {"agree": 2, "disagree": 0}, "on_each_pair's_order": {"agree": 1, "disagree": 0}, "mean_difference": 0.11, "mean_absolute_difference_as_percent_of_the_mean_size": 8.9, "mean_absolute_difference_in_changes_between_members_as_percent_of_their_mean_size": 0.0}}}]}